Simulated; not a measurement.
{"step": "Ir(acac)(CO)2* → Ir(acac)(CO)* + CO*", "abbreviations": {"acac": "acetylacetonate, C5H7O2"}, "face": "IrAl(110)", "about": "Part of a network of reactions for the thermal atomic layer deposition of IrAl on itself. The slab was cut from the crystal at rev-vdW-DF2's lattice (a = 3.006 Å), and is 6.5 Å thick, with its lowest 50% of atoms held and Al and Ir outermost. In rev-vdW-DF2 it had the lowest surface energy, by only 1 to 3%, of 8 endings of 5 low-index faces that aren't polar, each in its smallest cell, at chemical potentials midway between those of the film's equilibria with its two neighbouring solids. In rev-vdW-DF2's tests of this slab with Cl, CO and an adatom, a finer k-mesh than the energies' moved an energy of adsorption by up to 0.04 eV (2.2%), a wider cell (where the site was the same) by 0.02 eV (1.0%), and more held layers by 0.08 eV (4.1%), where the percentages are of those energies' mean size.", "method": "Plane-wave PAW DFT in our DFT code. rev-vdW-DF2 made the structures and vibrations, from starts that learned potentials proposed, and r²SCAN+rVV10, optB88-vdW and RPBE are single points on those structures. optB88-vdW is close kin to rev-vdW-DF2, so their agreement shows little, and RPBE has no dispersion, so it binds large fragments too weakly. A star marks what is adsorbed. Each fragment is alone in its cell on a clean face, where a film that grows is crowded and rough. Energies are electronic, with no zero-point energy unless they say so. The slab is Al56Ir56, with its lowest 56 atoms held, in a cell of 1.79 nm² by 25 Å, with a dipole correction. Its k-mesh is 2×2 shifted for structures and 2×2 shifted for energies, which are extrapolated from a Gaussian smearing of 0.2 eV. Each energy had a search for lower electronic states. rev-vdW-DF2's also tested for a magnet, and the other methods have spin only where it found one. Wavenumbers are with the slab held still, so by the reduced mass the stretch of a bond to one of its atoms is too low, by up to about half where that atom is much the lighter. Reactants and products are each at their lowest found, and apart, from runs that aren't among those timed here. For a metal complex that any cycle doses, a whole silane, H2, O2, O3 and N2O, that is only among the forms in which it lands from the gas. Free molecules and solids were relaxed in rev-vdW-DF2 too, in cells and meshes of their own, and each method has one cutoff for them and the slab. Atoms count as bonded within 1.22 times the sum of their covalent radii plus 0.1 Å, and hollows of different stacking aren't told apart.", "search": "The learned potential PET-MAD began 18 scans and 40 guesses with the bonds half made, and refined the lowest, which it also tried at 24 other places. Another learned potential climbed from 32 copies of the lowest tops. DFT tried 4 of the lowest paths, and a lower one may exist. Moves between sites and conformers are taken to be faster than the step. One calculator jumped between all these structures, which is the likely cause of any warning on its trajectory's energy.", "known_errors": ["Against 15 barriers of small molecules on Ru, Rh, Ir and NiAl, derived from measurements (three are those of functionals that match molecular beams, one of them RPBE), the mean absolute error was 0.41 eV (46% of the mean size) in rev-vdW-DF2, 0.50 (55%) in r²SCAN+rVV10, 0.35 (39%) in optB88-vdW and 0.16 (18%) in RPBE. On average rev-vdW-DF2 put the 7 from the gas 0.56 eV (77%) too low, the 5 splittings on the surface 0.29 eV (31%) too low and the 3 recombinations 0.28 eV (22%) too high. In rev-vdW-DF2, 29 differences between them of over 0.2 eV (0.87 on average) were 58% off, and 86% had the right sign. So rev-vdW-DF2 missed our pass mark (0.2 eV and 25%, with differences under 50% off and 85% right in sign). RPBE met it. Trends between faces are barely tested. No measured case had a halogen, a precursor or a large ligand, or was on Mo or a silicide.", "In all 26 whole reactions that were checked against tabulated enthalpies (of metal halides, carbonyls and RuO₄), all four methods put the way from the gaseous precursor to the film too far uphill, by a mean 1.6 to 1.9 eV a molecule (47% to 57% of the mean size). Their spread doesn't show this error, and how it's shared among the steps is unknown.", "A random 162 steps were searched again on PET-MAD alone, about three times as hard and from another seed. In rev-vdW-DF2 its top was over 0.1 eV lower (about 14% of a typical barrier) in 24, and that much higher in 11. Only 10 of the lower ones were converged saddles that lead to the products, and those were at most 0.5 eV lower.", "As a test of the program alone, VASP made r²SCAN+rVV10 single points on the same structures for 1099 steps of smaller fragments without spin. Its barriers differed from our DFT code's by a mean 0.004 eV (0.6% of their mean size), and by at most 0.03."], "outcome": "The top is a saddle that was converged on DFT's forces, with a negative curvature along its mode. DFT relaxations from its two sides gave the structures before and after it. Those could stop at 0.05 eV/Å, so either may be a shelf and no true minimum.", "top_above_the_reactants_eV": {"rev-vdW-DF2": 0.53, "r²SCAN+rVV10": 0.53, "optB88-vdW": 0.49, "RPBE": 0.42, "range": "0.11 eV, 22% of their mean size (0.04 eV without RPBE)"}, "top_above_the_free_molecule_eV": {"rev-vdW-DF2": -2.19, "r²SCAN+rVV10": -2.61, "optB88-vdW": -2.19, "RPBE": -0.49, "range": "2.12 eV, 113% of their mean size (0.42 eV without RPBE)", "signs": "agree"}, "reaction_energy_eV": {"rev-vdW-DF2": -0.54, "r²SCAN+rVV10": -0.71, "optB88-vdW": -0.46, "RPBE": -0.02, "range": "0.69 eV, 160% of their mean size (0.25 eV without RPBE)", "signs": "too near zero to tell"}, "rates": {"about": "By transition-state theory, at kT/h over the highest in free energy of the top and the two sides, with no tunnelling, diffusion or count of equivalent paths. Where two fragments meet, a constant is per site, and is to be multiplied by both coverages. The adsorbate's atoms vibrate harmonically on a rigid slab, with imaginary modes and those under 50 cm⁻¹ raised to that, which understates the entropy of what is loosely bound.", "°C": [200, 300, 400], "forward": {"rev-vdW-DF2_zero_point_change_to_the_top_eV": -0.02, "rev-vdW-DF2_prefactor_over_the_top_at_300_°C_per_s": "9.4e+12", "log10_rate_constant_per_s": {"rev-vdW-DF2": [7.5, 8.5, 9.2], "r²SCAN+rVV10": [7.5, 8.5, 9.2], "optB88-vdW": [7.9, 8.8, 9.5], "RPBE": [8.6, 9.4, 10.0], "range": [1.1, 0.9, 0.8], "range_without_RPBE": [0.4, 0.3, 0.3]}}, "backward": {"rev-vdW-DF2_zero_point_change_to_the_top_eV": 0.02, "rev-vdW-DF2_prefactor_over_the_top_at_300_°C_per_s": "7.8e+13", "log10_rate_constant_per_s": {"rev-vdW-DF2": [2.2, 4.3, 5.7], "r²SCAN+rVV10": [0.4, 2.8, 4.5], "optB88-vdW": [3.5, 5.4, 6.7], "RPBE": [8.9, 9.8, 10.5], "range": [8.5, 7.0, 6.0], "range_without_RPBE": [3.1, 2.6, 2.2]}}, "from_the_gas": {"about": "Of an ideal gas that is trapped at every collision, and then either leaves or takes this step, on 15 sites a nm².", "collisions_per_site_and_s_at_10_Pa": [4300.0, 3900.0, 3600.0], "log10_chance_per_collision": {"rev-vdW-DF2": [0.0, 0.0, 0.0], "r²SCAN+rVV10": [0.0, 0.0, 0.0], "optB88-vdW": [0.0, 0.0, 0.0], "RPBE": [-1.1, -1.8, -2.4], "range": [1.1, 1.8, 2.4], "range_without_RPBE": [0.0, 0.0, 0.0]}}}, "in_rev-vdW-DF2": {"apart": {"Ir(acac)(CO)2*": "Ir to 1 Al and 2 Ir; C to 1 Ir (×2)", "Ir(acac)(CO)*": "Ir to 2 Al and 2 Ir; C to 1 Ir (×2); O to 1 Al and 1 Ir", "CO*": "C to 1 Ir"}, "along_the_path": {"before": {"eV_against_the_top_on_the_structures_mesh": -0.53, "parting_Ir1–C16_Å": 2.06, "bonded": "Ir to 1 Al and 2 Ir; C to 1 Ir (×2)"}, "top": {"eV_against_the_top_on_the_structures_mesh": 0.0, "parting_Ir1–C16_Å": 3.19, "bonded": "Ir to 2 Al and 1 Ir; C to 1 Ir (×2)"}, "after": {"eV_against_the_top_on_the_structures_mesh": -0.49, "parting_Ir1–C16_Å": 4.05, "bonded": "Ir to 2 Al and 2 Ir; C to 1 Ir (×2)"}}, "at_the_top": {"bonds_to_the_slab_Å": {"Ir1–Al(s)": [2.44, 2.8], "Ir1–Ir(s)": [2.65], "C16–Ir(s)": [1.87], "C18–Ir(s)": [2.01]}, "own_bonds_Å": {"C2–C6": 1.5, "Ir1–O7": 2.04, "C6–O7": 1.29, "C6–C8": 1.4, "C8–C10": 1.4, "C10–C11": 1.5, "Ir1–O15": 2.04, "C10–O15": 1.29, "C16–O17": 1.16, "Ir1–C18": 1.99, "C18–O19": 1.19}, "bader_charge_e": -0.94, "bader_charges_e": {"Ir1": 0.04, "C2": 0.01, "C6": 0.73, "O7": -1.07, "C8": -0.03, "C10": 0.7, "C11": 0.01, "O15": -1.05, "C16": 0.9, "O17": -1.1, "C18": 0.77, "O19": -1.1}, "work_function_eV": {"clean": 5.18, "with_it": 4.75}, "d_band_centre_of_the_bonded_atoms_when_clean_eV": -1.7, "largest_move_of_a_slab_atom_Å": 0.31, "wavenumbers_cm-1": "21i 37 44 59 62 68 79 86 103 120 128 149 161 182 219 238 253 272 413 418 432 443 444 467 476 510 524 605 639 677 782 930 938 999 1010 1011 1017 1175 1262 1341 1342 1355 1405 1411 1420 1430 1505 1515 1773 1975 2900 2925 2996 3001 3056 3057 3116", "structure_Å": "Ir1 0.00 0.00 1.89; C2 0.10 -3.80 3.92; H3 0.87 -4.36 4.46; H4 -0.80 -3.70 4.55; H5 -0.20 -4.36 3.02; C6 0.57 -2.44 3.50; O7 -0.33 -1.75 2.89; C8 1.88 -2.02 3.75; H9 2.55 -2.73 4.25; C10 2.38 -0.74 3.50; C11 3.79 -0.37 3.88; H12 3.80 0.63 4.34; H13 4.24 -1.11 4.56; H14 4.39 -0.32 2.95; O15 1.75 0.22 2.91; C16 -3.18 -0.24 1.92; O17 -3.42 -0.24 3.05; C18 -0.49 1.92 1.90; O19 -0.64 2.70 2.79; Al(s) -0.40 -1.24 -0.17; Al(s) 2.00 0.62 0.04; Ir(s) -0.47 1.68 -0.09; Ir(s) -2.87 -0.27 0.07"}}, "notes": ["Whatever has over nine atoms other than H is in a wider cell than the rest. Each energy is taken against its own cell's clean slab."], "run_times": ["a search for a fragment's poses with the learned potential PET-MAD (131 atoms): 1,719 s on 16 vCPUs (Intel Xeon).", "a search for a step's saddles with the learned potential PET-MAD (131 atoms): 1,485 s on 16 vCPUs (AMD EPYC).", "rev-vdW-DF2 search for a saddle and its ends in our DFT code, with the learned potential PET-MAD choosing the steps, 2 runs (131 atoms): 1,027 to 1,523 s each on 16 vCPUs (AMD EPYC).", "rev-vdW-DF2 relaxation of a slab in our DFT code (112 atoms): 81 s on 16 vCPUs (AMD EPYC).", "rev-vdW-DF2 single point on a slab in our DFT code, with a search for lower electronic states, 3 runs (112 to 131 atoms): 57 to 622 s each on 16 vCPUs (AMD EPYC, Intel Xeon).", "r²SCAN+rVV10 single point on a slab in our DFT code, with a search for lower electronic states, 2 runs (112 to 131 atoms): 245 to 528 s each on 16 vCPUs (AMD EPYC, Intel Xeon).", "optB88-vdW single point on a slab in our DFT code, with a search for lower electronic states, 2 runs (112 to 131 atoms): 55 to 75 s each on 16 vCPUs (AMD EPYC).", "RPBE single point on a slab in our DFT code, with a search for lower electronic states, 2 runs (112 to 131 atoms): 50 s each on 16 vCPUs (AMD EPYC).", "searches for saddles and their ends with a learned potential, and not DFT (131 atoms): 31 s on one shared H100.", "rev-vdW-DF2 force constants of an adsorbate by finite differences in our DFT code, 4 runs (131 atoms): 752 to 2,155 s each on 16 vCPUs (AMD EPYC, Intel Xeon)."]}